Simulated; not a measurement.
{"formula": "RbGd2CuSe4", "space_group": "Cmcm", "property": "Mössbauer parameters", "of": {"nucleus": "155Gd"}, "method": {"name": "r²SCAN+rVV10", "program": "dft", "known_error": "In our tests its isomer shifts missed 17 measured ones by 0.02 mm/s on average, of a range of 0.7."}, "notes": ["The parameters are for atoms at rest. Velocities are for the γ ray of 86.5 keV. The coupling is eQVzz, for the ground level's tabulated quadrupole moment Q of +1270 mb (Stone, IAEA, INDC(NDS)-0833, 2021).", "The isomer shift is against a source in SmPd₃, from the density at the nucleus by a straight line that is fitted to the measured shifts of 17 sites. Thirteen of those sites are in closely related silicides, and none is in an oxide. In our tests on three metals, Vzz was 0.4 to 1.6 times the measured one.", "Spin–orbit coupling is left out, which can move the gradients at and beside Gd. In our tests it moved some heavy elements' by next to nothing, and Bi's in Bi₂Se₃ by over half.", "The gradients are those of the magnetic state, whose order, uneven filling of the orbitals or slight distortion can give a site a gradient or an asymmetry that the structure's symmetry forbids.", "The remaining notes are on the crystal's structure and ground state.", "r²SCAN+rVV10 can choose the wrong magnetic order, or give one to a crystal that really has none."], "caution": "The crystal's structure or ground state is in some doubt; see the notes after the results.", "structure": {"cell": {"a": 4.139, "b": 14.245, "c": 14.341}, "sites": [["Rb", "4c", 0, 0.1089, 0.25], ["Gd", "8f", 0, 0.3655, 0.0627], ["Cu", "4c", 0, 0.8372, 0.25], ["Se", "4a", 0, 0, 0], ["Se", "4c", 0, 0.4293, 0.25], ["Se", "8f", 0, 0.2633, 0.6117]], "relaxed_in": "r²SCAN+rVV10", "starting_structure": "a measured one from the Crystallography Open Database"}, "values": {"sites": {"Gd": {"isomer_shift_mm_per_s": 0.56, "quadrupole_coupling_mm_per_s": 0.76, "Vzz_1e21_V_per_m2": 1.74, "asymmetry": 0.11, "Vzz_axis": "at 77° to its shortest bond (to Se)"}}}, "ground_state": {"method": "r²SCAN+rVV10", "program": "dft", "energy_above_hull_meV_per_atom": 0, "magnetic_order": "antiferromagnetic"}, "notes_on_the_results": {"notes": ["No hyperfine field is given, since in our tests at Eu and Gd its contact part was 3 to 8 times the whole measured field.", "The remaining notes are on the crystal's structure and ground state.", "At its size, the gap in r²SCAN+rVV10 is typically 20 to 40% too narrow, by our tests, and can be under half the real one."]}, "run_times": {"this_property": ["r²SCAN+rVV10 single point with electric field gradients (16 atoms, 96 k-points, spin-polarised): 2.4 min on 16 vCPUs (AMD EPYC)."]}}